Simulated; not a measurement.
{"formula": "Ba2CuWO6", "space_group": "I4/mmm", "property": "effective masses", "method": {"name": "r²SCAN without spin–orbit coupling or phonons, as the bare bands' conductivity masses, averaged over each edge's carriers at 300 K", "program": "The DFT code and BoltzTraP2 26.3.1", "known_error": "We have no test on magnets or on bands as narrow as its electrons', whose masses depend strongly on the functional, and whose real carriers often hop as small polarons."}, "notes": ["A carrier's mass is the harmonic mean over directions.", "The distance to the next band is the least at one k-point, among the states within 0.1 eV of the edge.", "The masses are averaged over magnetic domains.", "The moments are held in their order, which a real crystal may have lost at 300 K. Another order, even of nearly the same energy, can halve or double a heavy mass.", "Values are capped at 50 mₑ. A heavier mass is only rough, and the interpolation's noise can make it far too light.", "The remaining notes are on the crystal's structure and ground state.", "A measured crystal that otherwise matches it is reported with a distortion to a lower symmetry, which the calculated one lacks.", "r²SCAN can choose the wrong magnetic order, or give one to a crystal that really has none."], "caution": "Some of these results are doubtful; see the notes after them.", "values": {"electron_mass_mₑ": 3.4, "electron_masses_by_direction_mₑ": {"in the ab plane": 2.3, "along c": "over 50"}, "electron_density_of_states_mass_mₑ": 8.6, "effective_density_of_conduction_states_at_300_K_per_cm3": 6.4e+20, "distance_to_the_next_conduction_band_of_its_spin_eV": 1.56, "hole_mass_mₑ": 1.9, "hole_masses_by_direction_mₑ": {"in the ab plane": 4.4, "along c": 0.9}, "hole_density_of_states_mass_mₑ": 7.9, "effective_density_of_valence_states_at_300_K_per_cm3": 5.6e+20, "distance_to_the_next_valence_band_of_its_spin_eV": 0.23}, "structure": {"cell": {"a": 5.539, "c": 8.792}, "sites": [["Ba", "4d", 0, 0.5, 0.25], ["Cu", "2a", 0, 0, 0], ["W", "2b", 0, 0, 0.5], ["O", "4e", 0, 0, 0.2824], ["O", "8h", 0.2535, 0.2535, 0]], "relaxed_in": "r²SCAN", "starting_structure": "a measured one from the Crystallography Open Database"}, "ground_state": {"method": "r²SCAN", "program": "dft", "energy_above_hull_meV_per_atom": 12, "magnetic_order": "antiferromagnetic"}, "notes_on_the_results": {"notes": ["Electrons: 2.28 mₑ in the ab plane and 170 along c, with a harmonic mean of 3.40. Their density-of-states mass, with all bands and valleys, is 8.63 mₑ. At the edge's own wavevector, the next band of its spin lies 1.91 eV higher. Among the states within 0.1 eV of the edge, that vertical distance falls to about 1.56 eV.", "The gap of these bands, 1.40 eV, is well under HSE06's, 3.71, but HSE06 can overstate the gaps of such compounds, so either may be the nearer.", "The magnetic cell is twice as large as the crystal's primitive cell. That folds the bands, so the next band can be the same one, brought from another wavevector.", "The remaining notes are on the crystal's structure and ground state.", "The crystal's relaxation began in space group I4/m with 10 atoms in the primitive cell, and ended within 0.03 Å of the higher symmetry of space group I4/mmm.", "Without a U, the gap in r²SCAN of a compound with moments on an open d shell can be several times too narrow."]}, "run_times": {"this_property": ["r²SCAN single point with band energies, 6 runs (20 atoms, 168 k-points, spin-polarised): from 31 s (bands at 1 k-point) to 83 s (bands at 320 k-points) on 16 vCPUs (AMD EPYC), summing to 5.7 min.", "BoltzTraP2, band interpolation and Boltzmann transport (20 atoms, 8 bands, 647 irreducible k-points): 10 s on 4 vCPUs (AMD EPYC).", "Together these used 91 vCPU-minutes."]}}